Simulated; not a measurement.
{"formula": "BaFe2Nb2O9", "space_group": "Fmm2", "property": "electric field gradients and quadrupole couplings", "method": {"name": "r²SCAN+U (U = 2.5 eV on Fe)", "program": "dft", "known_error": "In our tests on 74 crystals, none a known magnet or with a U, 83 quadrupole couplings lay typically 10% from the measured ones, but small ones can be far off, and in four salts with nearly degenerate d orbitals Fe's Mössbauer splittings were mostly 1.6 to 3 times too large."}, "notes": ["The gradients are for atoms at rest. Vzz is the tensor's principal value of largest size. A coupling is the size of eQVzz/h, for the isotope's tabulated quadrupole moment Q (Stone, IAEA, INDC(NDS)-0833, 2021). A site's number counts its element's sites in the structure's order.", "The gradients are those of the magnetic state, whose order, uneven filling of the orbitals or slight distortion can give a site a gradient or an asymmetry that the structure's symmetry forbids. Where it makes a site's atoms differ, the largest is given. An NQR line leaves out the hyperfine field of that order, which would split it.", "The remaining notes are on the crystal's structure and ground state.", "In our tests on oxides, the gap in r²SCAN with a U missed measured ones by 0.5 eV on average, and was about as often too wide as too narrow.", "r²SCAN+U can choose the wrong magnetic order, or give one to a crystal that really has none."], "values": {"sites": {"Ba": {"Vzz_1e21_V_per_m2": 1.92, "asymmetry": 0.16, "isotope": "137Ba", "quadrupole_coupling_size_MHz": 11.0, "highest_NQR_line_MHz": 5.51}, "Fe": {"Vzz_1e21_V_per_m2": -5.24, "asymmetry": 0.03}, "Nb": {"Vzz_1e21_V_per_m2": 5.72, "asymmetry": 0.03, "Vzz_axis": "towards a neighbouring O", "isotope": "93Nb", "quadrupole_coupling_size_MHz": 44.3, "highest_NQR_line_MHz": 7.38}, "O1": {"Vzz_1e21_V_per_m2": 4.88, "asymmetry": 0.01, "isotope": "17O", "quadrupole_coupling_size_MHz": 3.02, "highest_NQR_line_MHz": 0.906}, "O2": {"Vzz_1e21_V_per_m2": -5.1, "asymmetry": 0.06, "isotope": "17O", "quadrupole_coupling_size_MHz": 3.16, "highest_NQR_line_MHz": 0.946}, "O3": {"Vzz_1e21_V_per_m2": 2.74, "asymmetry": 0.04, "isotope": "17O", "quadrupole_coupling_size_MHz": 1.7, "highest_NQR_line_MHz": 0.509}, "O4": {"Vzz_1e21_V_per_m2": 1.96, "asymmetry": 0.11, "isotope": "17O", "quadrupole_coupling_size_MHz": 1.22, "highest_NQR_line_MHz": 0.364}}}, "structure": {"cell": {"a": 5.538, "b": 26.069, "c": 5.547}, "sites": [["Ba", "4a", 0, 0, 0], ["Fe", "8c", 0, 0.2254, 0.494], ["Nb", "8c", 0, 0.084, 0.5062], ["O", "4a", 0, 0, 0.497], ["O", "8b", 0.25, 0.25, 0.244], ["O", "8c", 0, 0.1566, 0.4954], ["O", "16e", 0.2488, 0.0764, 0.2439]], "relaxed_in": "r²SCAN+U (U = 2.5 eV on Fe)", "starting_structure": "a calculated one from the Alexandria database"}, "ground_state": {"method": "r²SCAN+U", "program": "dft", "energy_above_hull_meV_per_atom": 107, "magnetic_order": "antiferromagnetic"}, "notes_on_the_results": {"notes": ["Among the atoms of Nb, Vzz lies along 2 different directions.", "By Löwdin's projections, Nb's d orbitals hold 3.00 electrons, and dxy + dx²−y² − (dxz + dyz)/2 − dz² is 0.00, with z along the axis of Vzz. These counts move charge from anions to cations, so they compare only between sites with like neighbours, and to about 0.03 electron. A positive imbalance makes Vzz more positive, but uneven p orbitals, which aren't counted, often outweigh it.", "The remaining notes are on the crystal's structure and ground state.", "The crystal's structure is within 0.1 Å of space group I4/mmm."]}, "run_times": {"this_property": ["r²SCAN+U single point with electric field gradients (28 atoms, 100 k-points, spin-polarised): 57 s on 16 vCPUs (AMD EPYC).", "r²SCAN+U single point (28 atoms, 100 k-points, spin-polarised): 73 s on 16 vCPUs (AMD EPYC).", "Together these used 35 vCPU-minutes."]}}